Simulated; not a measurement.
{"formula": "BaMg3Si2", "space_group": "C2/m", "property": "band gap", "method": {"name": "HSE06, without phonons or spin–orbit coupling", "program": "dft", "known_error": "In our tests HSE06 closed several narrow gaps, of up to 0.3 eV, and an optical one of 0.75 eV. A zero can also be false where the real crystal has a lower symmetry."}, "values": {"band_gap_eV": 0.0}, "structure": {"cell": {"a": 18.147, "b": 4.445, "c": 11.063, "beta": 103.5}, "sites": [["Ba", "2a", 0, 0, 0], ["Ba", "4i", 0.1543, 0, 0.7051], ["Mg", "2d", 0, 0.5, 0.5], ["Mg", "4i", 0.0457, 0, 0.3458], ["Mg", "4i", 0.2144, 0, 0.3927], ["Mg", "4i", 0.322, 0, 0.025], ["Mg", "4i", 0.3734, 0, 0.7855], ["Si", "4i", 0.1969, 0, 0.1337], ["Si", "4i", 0.355, 0, 0.5367], ["Si", "4i", 0.4735, 0, 0.2211]], "relaxed_in": "r²SCAN", "starting_structure": "a calculated one from the Alexandria database"}, "ground_state": {"method": "r²SCAN", "program": "dft", "energy_above_hull_meV_per_atom": 50, "band_gap_eV": 0.0, "magnetic_order": "none"}, "run_times": {"this_property": ["HSE06 single point with band energies (18 atoms, 36 k-points, bands at 11 k-points): 7.3 min on 16 vCPUs (AMD EPYC)."]}}